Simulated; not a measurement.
{"formula": "Cu3Au8In2", "space_group": "Cmmm", "property": "Bader charges", "method": {"name": "r²SCAN, with Bader's analysis of the density", "program": "our DFT code", "known_error": "In our tests on over 100 crystals, our DFT code's and VASP's mean charges of an element differed by 0.01 e in the median, and by about 0.3 e at most, in perchlorates, where our DFT code's match a calculation with all the electrons."}, "notes": ["Sites are numbered by element in the order of the structure's list, and are given only where an element's atoms differ by 0.05 e or more.", "A Bader charge is not an oxidation state: in a salt it's usually smaller, and in an alloy it also counts how the atoms share the space.", "Our own script averages the atoms' charges, and gives any maximum of the density on a bond between two like atoms of a non-metal or metalloid to those atoms.", "Electrons between the atoms, as in an electride, count as an atom's unless the density has a maximum there.", "The values leave out spin–orbit coupling."], "values": {"mean_charges_e": {"Cu": 0.34, "Au": -0.34, "In": 0.85}, "charges_of_unlike_sites_e": {"Au1": -0.4, "Au2": -0.28, "Au3": -0.34}, "mean_basin_volumes_Å3": {"Cu": 11.1, "Au": 21.2, "In": 18.9}}, "structure": {"cell": {"a": 7.937, "b": 15.603, "c": 3.893}, "sites": [["Cu", "2a", 0, 0, 0], ["Cu", "4h", 0.2361, 0, 0.5], ["Au", "4j", 0, 0.1226, 0.5], ["Au", "4j", 0, 0.3953, 0.5], ["Au", "8p", 0.247, 0.3839, 0], ["In", "4i", 0, 0.2545, 0]], "relaxed_in": "r²SCAN", "starting_structure": "a calculated one from the Alexandria database"}, "ground_state": {"method": "r²SCAN", "program": "our DFT code", "energy_above_hull_meV_per_atom": 52, "magnetic_order": "none"}, "notes_on_the_results": {"notes": ["The remaining notes are on the crystal's structure and ground state.", "The crystal's relaxation began in space group P2/m with 13 atoms in the primitive cell, and ended within 0.03 Å of the higher symmetry of space group Cmmm."]}, "run_times": {"this_property": ["Our DFT code, r²SCAN single point with Bader charges (13 atoms, 384 k-points): 48 s on 16 vCPUs (Intel Xeon)."]}}